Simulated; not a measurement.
{"formula": "Cs2S2O6", "space_group": "P6_3mc", "property": "infrared spectrum", "method": {"name": "r²SCAN, from the harmonic vibrations at Γ and the Born charges", "program": "dft", "known_error": "In our tests of r²SCAN on 200 measured infrared and Raman lines of 41 crystals, half of the frequencies were within 1.6% and nine in ten within 7%, soft ones worst, but no intensity was compared with a measurement."}, "notes": ["By symmetry, the optical modes are 10E2, seen in Raman spectra alone; 7A1 + 9E1, seen in both Raman and infrared spectra; and 2A2 + 8B1 + 2B2, seen in neither.", "Only a few kinds of bond are examined in naming a mode's motion, so it may also stretch others.", "The lines are at their harmonic, transverse frequencies. Stability away from Γ wasn't calculated. Intensities are areas, averaged over directions and for a mole of the formula as it's written. A relative one has the largest as 100, and is null where symmetry forbids the line. Brackets give the direction of the field that is absorbed. Only the main shares of the kinetic energy are given.", "The remaining notes are on the crystal's structure and ground state.", "The gap in r²SCAN is typically 20 to 30% too narrow, by our tests."], "values": {"infrared_active_lines": 16, "strongest_line_cm-1": 1225, "its_intensity_km_per_mol": 1910, "total_intensity_km_per_mol": 3516, "highest_polar_longitudinal_frequency_cm-1": 1270, "lines": [{"frequency_cm-1": 35, "symmetry": "E2", "relative_intensity": null, "raman_active": true, "kinetic_energy": "Cs 61%, O 24%"}, {"frequency_cm-1": 39, "symmetry": "E2", "relative_intensity": null, "raman_active": true, "kinetic_energy": "Cs 62%, O 29%"}, {"frequency_cm-1": 42, "symmetry": "B1", "relative_intensity": null, "raman_active": false, "kinetic_energy": "Cs 88%"}, {"frequency_cm-1": 50, "symmetry": "E1 (⊥ c)", "relative_intensity": 0, "raman_active": true, "kinetic_energy": "Cs 59%, O 33%"}, {"frequency_cm-1": 50, "symmetry": "A1 (∥ c)", "relative_intensity": 0, "raman_active": true, "kinetic_energy": "Cs 98%"}, {"frequency_cm-1": 54, "symmetry": "B1", "relative_intensity": null, "raman_active": false, "kinetic_energy": "Cs 90%"}, {"frequency_cm-1": 63, "symmetry": "A1 (∥ c)", "relative_intensity": 3, "raman_active": true, "kinetic_energy": "Cs 40%, O 36%, S 24%", "motion": "shifts SO₃ groups"}, {"frequency_cm-1": 80, "symmetry": "E2", "relative_intensity": null, "raman_active": true, "kinetic_energy": "O 50%, Cs 37%"}, {"frequency_cm-1": 81, "symmetry": "B1", "relative_intensity": null, "raman_active": false, "kinetic_energy": "O 44%, S 35%, Cs 21%", "motion": "shifts SO₃ groups"}, {"frequency_cm-1": 81, "symmetry": "E1 (⊥ c)", "relative_intensity": 0, "raman_active": true, "kinetic_energy": "O 49%, Cs 39%"}, {"frequency_cm-1": 96, "symmetry": "B2", "relative_intensity": null, "raman_active": false, "kinetic_energy": "O 100%", "motion": "turns SO₃ groups"}, {"frequency_cm-1": 97, "symmetry": "E1 (⊥ c)", "relative_intensity": 8, "raman_active": true, "kinetic_energy": "Cs 40%, O 38%, S 22%", "motion": "shifts SO₃ groups"}, {"frequency_cm-1": 97, "symmetry": "E2", "relative_intensity": null, "raman_active": true, "kinetic_energy": "Cs 39%, O 39%, S 22%", "motion": "shifts SO₃ groups"}, {"frequency_cm-1": 101, "symmetry": "A2", "relative_intensity": null, "raman_active": false, "kinetic_energy": "O 100%", "motion": "turns SO₃ groups"}, {"frequency_cm-1": 119, "symmetry": "A2", "relative_intensity": null, "raman_active": false, "kinetic_energy": "O 100%", "motion": "turns SO₃ groups"}, {"frequency_cm-1": 123, "symmetry": "B2", "relative_intensity": null, "raman_active": false, "kinetic_energy": "O 100%", "motion": "turns SO₃ groups"}, {"frequency_cm-1": 194, "symmetry": "E1 (⊥ c)", "relative_intensity": 0, "raman_active": true, "kinetic_energy": "O 96%", "motion": "turns SO₃ groups"}, {"frequency_cm-1": 197, "symmetry": "E2", "relative_intensity": null, "raman_active": true, "kinetic_energy": "O 96%", "motion": "turns SO₃ groups"}, {"frequency_cm-1": 267, "symmetry": "A1 (∥ c)", "relative_intensity": 0, "raman_active": true, "kinetic_energy": "O 76%, S 24%", "motion": "shifts SO₃ groups"}, {"frequency_cm-1": 268, "symmetry": "B1", "relative_intensity": null, "raman_active": false, "kinetic_energy": "O 75%, S 25%", "motion": "shifts SO₃ groups"}, {"frequency_cm-1": 311, "symmetry": "E2", "relative_intensity": null, "raman_active": true, "kinetic_energy": "O 87%", "motion": "turns SO₃ groups"}, {"frequency_cm-1": 313, "symmetry": "E1 (⊥ c)", "relative_intensity": 0, "raman_active": true, "kinetic_energy": "O 87%", "motion": "turns SO₃ groups"}, {"frequency_cm-1": 505, "symmetry": "E1 (⊥ c)", "relative_intensity": 9, "raman_active": true, "kinetic_energy": "O 85%", "motion": "bends SO₃ groups"}, {"frequency_cm-1": 506, "symmetry": "E2", "relative_intensity": null, "raman_active": true, "kinetic_energy": "O 86%", "motion": "bends SO₃ groups"}, {"frequency_cm-1": 536, "symmetry": "E2", "relative_intensity": null, "raman_active": true, "kinetic_energy": "O 77%, S 23%", "motion": "bends SO₃ groups"}, {"frequency_cm-1": 537, "symmetry": "E1 (⊥ c)", "relative_intensity": 0, "raman_active": true, "kinetic_energy": "O 77%, S 23%", "motion": "bends SO₃ groups"}, {"frequency_cm-1": 551, "symmetry": "A1 (∥ c)", "relative_intensity": 30, "raman_active": true, "kinetic_energy": "S 54%, O 46%", "motion": "bends SO₃ groups"}, {"frequency_cm-1": 595, "symmetry": "B1", "relative_intensity": null, "raman_active": false, "kinetic_energy": "O 52%, S 48%", "motion": "bends SO₃ groups"}, {"frequency_cm-1": 688, "symmetry": "A1 (∥ c)", "relative_intensity": 0, "raman_active": true, "kinetic_energy": "S 54%, O 46%", "motion": "bends SO₃ groups"}, {"frequency_cm-1": 691, "symmetry": "B1", "relative_intensity": null, "raman_active": false, "kinetic_energy": "S 53%, O 47%", "motion": "bends SO₃ groups"}, {"frequency_cm-1": 978, "symmetry": "A1 (∥ c)", "relative_intensity": 20, "raman_active": true, "kinetic_energy": "O 94%", "motion": "stretches S–O symmetrically"}, {"frequency_cm-1": 1000, "symmetry": "B1", "relative_intensity": null, "raman_active": false, "kinetic_energy": "O 91%", "motion": "stretches S–O symmetrically"}, {"frequency_cm-1": 1083, "symmetry": "A1 (∥ c)", "relative_intensity": 0, "raman_active": true, "kinetic_energy": "O 78%, S 22%", "motion": "stretches S–O symmetrically"}, {"frequency_cm-1": 1083, "symmetry": "B1", "relative_intensity": null, "raman_active": false, "kinetic_energy": "O 78%, S 22%", "motion": "stretches S–O symmetrically"}, {"frequency_cm-1": 1202, "symmetry": "E2", "relative_intensity": null, "raman_active": true, "kinetic_energy": "O 55%, S 45%", "motion": "stretches S–O antisymmetrically"}, {"frequency_cm-1": 1210, "symmetry": "E1 (⊥ c)", "relative_intensity": 13, "raman_active": true, "kinetic_energy": "O 55%, S 45%", "motion": "stretches S–O antisymmetrically"}, {"frequency_cm-1": 1225, "symmetry": "E1 (⊥ c)", "relative_intensity": 100, "raman_active": true, "kinetic_energy": "O 56%, S 44%", "motion": "stretches S–O antisymmetrically"}, {"frequency_cm-1": 1232, "symmetry": "E2", "relative_intensity": null, "raman_active": true, "kinetic_energy": "O 56%, S 44%", "motion": "stretches S–O antisymmetrically"}]}, "structure": {"cell": {"a": 6.349, "c": 11.672}, "sites": [["Cs", "2a", 0, 0, 0], ["Cs", "2b", "1/3", "2/3", 0.2395], ["S", "2b", "1/3", "2/3", 0.7207], ["S", "2b", "1/3", "2/3", 0.9053], ["O", "6c", 0.2044, 0.7956, 0.6909], ["O", "6c", 0.4619, 0.5381, 0.9376]], "relaxed_in": "r²SCAN", "starting_structure": "a measured one from the Crystallography Open Database"}, "ground_state": {"method": "r²SCAN", "program": "dft", "energy_above_hull_meV_per_atom": 18, "magnetic_order": "none"}, "notes_on_the_results": {"notes": ["The Born charges, as means over directions and each element's atoms, are 1.34 for Cs, 2.60 for S and −1.31 for O. A line's dipole needn't follow from the mean Born charges, since their principal values run from −2.12 to −0.88 for O."]}, "run_times": {"this_property": ["r²SCAN DFPT Γ-point phonons, permittivity and Born charges with their ground state (20 atoms, 32 k-points, further k-points of its own for the field's response): 44 s on 16 vCPUs (AMD EPYC)."]}}